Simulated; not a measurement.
{"formula": "PtRh3Te8", "space_group": "C2/m", "property": "Bader charges", "method": {"name": "r²SCAN+rVV10, with Bader's analysis of the density", "program": "our DFT code", "known_error": "In our tests on over 100 crystals, our DFT code's and VASP's mean charges of an element differed by 0.01 e in the median, and by about 0.3 e at most, in perchlorates, where our DFT code's match a calculation with all the electrons."}, "notes": ["Sites are numbered by element in the order of the structure's list, and are given only where an element's atoms differ by 0.05 e or more.", "A Bader charge is not an oxidation state: in a salt it's usually smaller, and in an alloy it also counts how the atoms share the space.", "Our own script averages the atoms' charges, and gives any maximum of the density on a bond between two like atoms of a non-metal or metalloid to those atoms.", "Electrons between the atoms, as in an electride, count as an atom's unless the density has a maximum there.", "The values leave out spin–orbit coupling."], "values": {"mean_charges_e": {"Pt": -0.47, "Rh": -0.21, "Te": 0.14}, "charges_of_unlike_sites_e": {"Te1": 0.14, "Te2": 0.1, "Te3": 0.16}, "mean_basin_volumes_Å3": {"Pt": 20.8, "Rh": 17.8, "Te": 27.1}}, "structure": {"cell": {"a": 10.689, "b": 7.932, "c": 8.68, "beta": 127.73}, "sites": [["Pt", "2a", 0, 0, 0], ["Rh", "2b", 0, 0.5, 0], ["Rh", "4f", 0.25, 0.25, 0.5], ["Te", "4i", 0.0433, 0, 0.3396], ["Te", "4i", 0.4594, 0, 0.665], ["Te", "8j", 0.2105, 0.2535, 0.1677]], "relaxed_in": "r²SCAN+rVV10", "starting_structure": "a calculated one from the Alexandria database"}, "ground_state": {"method": "r²SCAN+rVV10", "program": "our DFT code", "energy_above_hull_meV_per_atom": 18, "magnetic_order": "none"}, "run_times": {"this_property": ["Our DFT code, r²SCAN+rVV10 single point with Bader charges (12 atoms, 320 k-points): 25 s on 16 vCPUs (AMD EPYC)."]}}